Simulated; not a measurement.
{"formula": "Ba2Cu5F14", "space_group": "C2/c", "property": "Bader charges", "method": {"name": "r²SCAN+U (U = 3 eV on Cu), with Bader's analysis of the density", "program": "our DFT code", "known_error": "In our tests on over 100 crystals, our DFT code's and VASP's mean charges of an element differed by 0.01 e in the median, and by about 0.3 e at most, in perchlorates, where our DFT code's match a calculation with all the electrons."}, "notes": ["A Bader charge is not an oxidation state: in a salt it's usually smaller, and in an alloy it also counts how the atoms share the space.", "Our own script averages the atoms' charges, and gives any maximum of the density on a bond between two like atoms of a non-metal or metalloid to those atoms.", "The remaining notes are on the crystal's structure and ground state.", "In our tests on five chlorides and bromides, the gap in r²SCAN with a U was up to 1.5 eV too narrow. We have tested no fluoride, whose gap may be several eV too narrow.", "r²SCAN+U can choose the wrong magnetic order, or give one to a crystal that really has none."], "structure": {"cell": {"a": 18.14, "b": 6.646, "c": 10.312, "beta": 117.21}, "sites": [["Ba", "8f", 0.1633, 0.1138, 0.1307], ["Cu", "4e", 0, 0.1485, 0.25], ["Cu", "8f", 0.0352, 0.3591, 0.6401], ["Cu", "8f", 0.1744, 0.3824, 0.4912], ["F", "8f", 0.0307, 0.0735, 0.6403], ["F", "8f", 0.0354, 0.3517, 0.1291], ["F", "8f", 0.0771, 0.3735, 0.8859], ["F", "8f", 0.11, 0.1466, 0.3953], ["F", "8f", 0.1417, 0.3397, 0.6438], ["F", "8f", 0.2233, 0.3614, 0.3638], ["F", "8f", 0.25, 0.4191, 0.1049]], "relaxed_in": "r²SCAN+U (U = 3 eV on Cu)", "starting_structure": "a measured one from the Crystallography Open Database"}, "values": {"mean_charges_e": {"Ba": 1.76, "Cu": 1.43, "F": -0.76}, "mean_basin_volumes_Å3": {"Ba": 23.2, "Cu": 9.1, "F": 13.2}}, "ground_state": {"method": "r²SCAN+U", "program": "our DFT code", "energy_above_hull_meV_per_atom": 0, "magnetic_order": "antiferromagnetic"}, "run_times": {"this_property": ["Our DFT code, r²SCAN+U single point with Bader charges (42 atoms, 72 k-points, spin-polarised): 2.4 min on 16 vCPUs (AMD EPYC)."]}}